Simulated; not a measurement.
{"formula": "U3Pd20Si6", "space_group": "Fm-3m", "property": "plasma frequency and Fermi velocity", "method": {"name": "r²SCAN", "program": "The DFT code and BoltzTraP2 26.3.1", "known_error": "In our tests on 28 metals, its plasma frequencies missed the measured ones by 13% in the median and were mostly too high, most of all in the magnets Fe and FeSn, at 1.7 and 2.6 times the measured."}, "notes": ["BoltzTraP2 interpolated the bands from 432 irreducible k-points. The sums over the Fermi surface are at 300 K, without spin–orbit coupling, averaged over magnetic domains. The plasma frequency is Drude's, unscreened. All electrons are taken to have one mean free path λ, which isn't calculated. Correlations that make electrons heavier are left out.", "In reality an actinide's 5f bands are much changed by spin–orbit coupling and by correlation, which are left out, so these figures are only a rough guide wherever those bands reach the Fermi level.", "These are the figures of the magnetic order that is given, and can change much with that order.", "The remaining notes are on the crystal's structure and ground state.", "A partly filled 5f shell has several states in r²SCAN, and a calculation can end in one that is up to 0.1 eV per atom above the lowest, with another gap and another ranking of the magnetic orders. In our tests, r²SCAN's volumes for metals with moments on uranium ran from 4% too small to 7% too large.", "Spin–orbit coupling, which is left out, splits the 5f bands of uranium, and DFT can miss strong correlation in them, so the real states at the Fermi level may be quite different.", "r²SCAN can give a metal moments that are too large, or that the real one lacks, and can choose the wrong order."], "caution": "The crystal's structure or ground state is in some doubt; see the notes after the results.", "structure": {"cell": {"a": 12.28}, "sites": [["U", "4a", 0, 0, 0], ["U", "8c", 0.25, 0.25, 0.25], ["Pd", "32f", 0.3843, 0.3843, 0.3843], ["Pd", "48h", 0, 0.173, 0.173], ["Si", "24e", 0.2674, 0, 0]], "relaxed_in": "r²SCAN", "starting_structure": "a measured one from the Crystallography Open Database"}, "values": {"plasma_frequency_eV": 1.32, "rms_fermi_velocity_1e5_m_per_s": 1.91, "resistivity_times_mean_free_path_1e-16_ohm_m2": 60.2}, "ground_state": {"method": "r²SCAN", "program": "dft", "energy_above_hull_meV_per_atom": 0, "magnetic_order": "antiferromagnetic"}, "notes_on_the_results": {"notes": ["On their own k-mesh, these sums have 0.29 states per eV and atom at the Fermi level.", "The remaining notes are on the crystal's structure and ground state.", "The ground state's moments on uranium are the spins alone, without the orbital moments that spin–orbit coupling brings. The real moments on uranium, and their order, may be quite different, and in many such metals they vanish.", "In its magnetic order, a distortion shifts atoms by up to 0.02 Å, which is averaged out in the structure that is given."]}, "run_times": {"this_property": ["r²SCAN single point with band energies, 21 runs (58 atoms, 96 k-points, spin-polarised): from 21 min (bands at 18 k-points) to 89 min (bands at 108 k-points) on 16 vCPUs, summing to 19 h.", "BoltzTraP2, band interpolation and Boltzmann transport, 5 runs (58 atoms, 42 bands): from 5 s (39 irreducible k-points) to 7 s (432 irreducible k-points) on 4 vCPUs, summing to 29 s.", "Together these used 296 vCPU-hours."]}}